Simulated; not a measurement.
{"formula": "BaMg2PtSi", "space_group": "I4mm", "property": "electric field gradients and quadrupole couplings", "method": {"name": "r²SCAN", "program": "dft", "known_error": "These runs use's own PAW data, which differ from the ground state's."}, "notes": ["The gradients are for atoms at rest. Vzz is the tensor's principal value of largest size. A coupling is the size of eQVzz/h, for the isotope's tabulated quadrupole moment Q (Stone, IAEA, INDC(NDS)-0833, 2021).", "Spin–orbit coupling is left out, which can move the gradients at and beside Pt. In our tests it moved some heavy elements' by next to nothing, and Bi's in Bi₂Se₃ by over half.", "We haven't compared a gradient at Pt with measurement, so the known error doesn't cover it."], "caution": "Some of these results are doubtful; see the notes after them.", "values": {"sites": {"Ba": {"Vzz_1e21_V_per_m2": 12.6, "asymmetry": 0.0, "isotope": "137Ba", "quadrupole_coupling_size_MHz": 72.0, "highest_NQR_line_MHz": 36.0}, "Mg": {"Vzz_1e21_V_per_m2": 0.9, "asymmetry": 0.3, "isotope": "25Mg", "quadrupole_coupling_size_MHz": 4.35, "highest_NQR_line_MHz": 1.28}, "Pt": {"Vzz_1e21_V_per_m2": -28.0, "asymmetry": 0.0, "Vzz_axis": "along c (towards a neighbouring Si)"}, "Si": {"Vzz_1e21_V_per_m2": 1.35, "asymmetry": 0.0}}}, "structure": {"cell": {"a": 4.573, "c": 11.212}, "sites": [["Ba", "2a", 0, 0, 0], ["Mg", "4b", 0, 0.5, 0.2472], ["Pt", "2a", 0, 0, 0.3885], ["Si", "2a", 0, 0, 0.6056]], "relaxed_in": "r²SCAN", "starting_structure": "a calculated one from the Open Quantum Materials Database"}, "ground_state": {"method": "r²SCAN", "program": "dft", "energy_above_hull_meV_per_atom": 92, "magnetic_order": "none"}, "notes_on_the_results": {"notes": ["By Löwdin's projections in the DFT code, Pt's d orbitals hold 9.33 electrons, and dxy + dx²−y² − (dxz + dyz)/2 − dz² is +0.10, with z along the axis of Vzz. These counts move charge from anions to cations, so they compare only between sites with like neighbours, and to about 0.03 electron. A positive imbalance makes Vzz more positive, but uneven p orbitals, which aren't counted, often outweigh it.", "The gradient at Pt is what is left of large parts that cancel.", "At Ba, Mg and Si, a coarser mesh of k-points may change the gradient by up to a quarter, or by 0.04 × 10²¹ V/m² where it is small."]}, "run_times": {"this_property": ["r²SCAN single point with electric field gradients (5 atoms, 3,888 k-points): 27 s on 4 vCPUs (AMD EPYC).", "r²SCAN single point with electric field gradients on a coarser k-mesh as a check (5 atoms, 1,600 k-points): 38 s on 4 vCPUs (Intel Xeon).", "r²SCAN single point (5 atoms, 864 k-points): 37 s on 4 vCPUs (Intel Xeon).", "Together these used 6.8 vCPU-minutes."]}}